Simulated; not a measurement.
{"formula": "RbC8", "space_group": "Fddd", "property": "sound speeds, the Debye temperature, and rough estimates of the thermal conductivity", "method": {"name": "Christoffel's equation for sound, starting from the crystal as relaxed in PBE+D3", "program": "dft", "run_in": "PBE+D3", "by_quantity": ["Debye temperature, longitudinal speed of sound, transverse speed of sound: PBE+D3, from the elastic constants"], "in_general": "The elastic constants, from strained cells in the ground state's own method, give the speeds and the Debye temperature. Cahill's model gives the conductivity of a glass, and Slack's formula a rough one for the crystal, with no scattering calculated and the anharmonicity guessed from Poisson's ratio. In our test on 51 measured crystals, with r²SCAN's elastic constants, Slack's was typically off by a factor of 2.6, either way. The ground state's own program gives the stresses. Our own scripts fit the elastic constants to them, and apply the published formulas."}, "structure": {"origin_choice": 2, "cell": {"a": 4.961, "b": 8.593, "c": 22.456}, "sites": [["Rb", "8a", 0.125, 0.125, 0.125], ["C", "32h", 0.125, 0.2917, 0], ["C", "32h", 0.125, 0.2917, 0.5012]], "relaxed_in": "PBE+D3", "starting_structure": "a calculated one from the Alexandria database"}, "values": {"longitudinal_sound_speed_of_a_polycrystal_in_km/s": 8.81, "shear_sound_speed_of_a_polycrystal_in_km/s": 5.28, "Debye_mean_of_the_sound_speeds_in_km/s": 2.73, "highest_sound_speed_in_any_direction_in_km/s": 15.5, "lowest_sound_speed_in_any_direction_in_km/s": 1.25, "acoustic_impedance_of_a_polycrystal_in_MRayl": 22.2, "Debye_temperature_from_the_elastic_constants_in_K": 343, "least_lattice_thermal_conductivity_at_300_K_by_Cahill's_model_in_W/(m_K)": 1.4, "lattice_thermal_conductivity_at_300_K_by_Slack's_formula_in_W/(m_K)": null}, "notes_on_the_results": {"notes": ["Sound, from the elastic constants by the DFT code's PBE+D3: in a polycrystal 8.81 km/s lengthwise and 5.28 in shear, from a bulk modulus of 102 GPa, a shear modulus of 70.2 GPa and a density of 2.52 g/cm³. Its acoustic impedance is 22.2 MRayl.", "The three waves' speeds in km/s are 15.50, 10.13 and 1.25 along a; 15.49, 10.13 and 1.38 along b; 4.24, 1.38 and 1.25 along c. Over all directions they range from 1.25 to 15.50.", "Debye temperature: 343 K, from a mean speed of 2.73 km/s, which is over the single crystal's directions and weights the slowest waves most.", "Cahill's model gives 1.40 W/(m K) at 300 K for the conductivity that its lattice would have as a glass, which is roughly the least that it could have.", "In PBE+D3 it is a metal, whose electrons carry and scatter heat, so Slack's estimate is left out."]}, "run_times": {"this_calculation": ["PBE+D3 relaxation in a fixed cell for the elastic constants, 6 runs (18 atoms, 14×14×14 k-mesh): from 91 s (5 steps) to 4.2 min (6 steps) on 16 vCPUs, summing to 19 min."]}}